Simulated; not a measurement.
{"formula": "CaAl12O19", "space_group": "P6_3/mmc", "property": "Seebeck coefficient against doping and temperature", "of": {"carriers": "holes"}, "method": {"name": "Boltzmann equation at a constant relaxation time, on r²SCAN's bands with spin–orbit coupling", "program": "The DFT code and BoltzTraP2 26.3.1", "known_error": "In our only tests with gaps over 1 eV in r²SCAN, on three oxides and TiCoSb, whose gaps reach 2.2 eV, it fell short of all 14 measured coefficients, typically by a third. Our checks add no k-points between the lines that a note describes, so a value can occasionally be off by several times what they show, above all where many bands cross near an edge, as in a supercell."}, "notes": ["Each mass is that of one parabolic band with as many holes and the same conductivity or Seebeck coefficient.", "While one sign of carrier conducts, the coefficient depends on how the relaxation time changes with energy, and not on its length. The second set of values has scattering in proportion to the density of states, which in doped crystals missed measurements by more, nearly always falling short, and sometimes had the wrong sign.", "The highest power factor is sought among the dopings of 10¹⁷ to 10²¹ per cm³ that give the coefficient the carriers' own sign, and leave the Fermi level within 0.5 eV of the gap.", "Doping only moves the Fermi level in the static crystal's bands, which is crude at 10²¹ per cm³. Phonon drag and polarons are left out, and whether the crystal can be so doped or so heated isn't calculated.", "The remaining notes are on the crystal's structure and ground state.", "The gap in r²SCAN is typically 20 to 30% too narrow, by our tests."], "caution": "Some of these results are doubtful; see the notes after them.", "values": {"net_doping_per_cm3": [1e+18, 1e+19, 1e+20, 1e+21], "seebeck_coefficient_microvolt_per_K": {"300 K": [569, 371, 174, 15], "600 K": [625, 427, 229, 43], "900 K": [664, 465, 267, 78]}, "seebeck_coefficient_with_scattering_by_density_of_states_microvolt_per_K": {"300 K": [558, 359, 160, -22], "600 K": [604, 405, 205, 0], "900 K": [636, 437, 238, 34]}, "seebeck_coefficient_by_axis_microvolt_per_K": {"a": {"300 K": [569, 371, 173, 14], "600 K": [625, 426, 228, 40], "900 K": [661, 463, 265, 73]}, "c": {"300 K": [null, null, null, null], "600 K": [null, null, null, null], "900 K": [null, null, null, null]}}, "conductivity_over_relaxation_time_1e18_per_ohm_m_s": {"300 K": [0.016, 0.16, 1.5, 8.6], "600 K": [0.013, 0.13, 1.2, 7.0], "900 K": [0.009, 0.09, 0.86, 5.3]}, "conductivity_over_relaxation_time_by_axis_1e18_per_ohm_m_s": {"a": {"300 K": [0.024, 0.24, 2.3, 13], "600 K": [0.019, 0.19, 1.8, 10], "900 K": [0.013, 0.13, 1.3, 7.8]}, "c": {"300 K": [null, null, null, null], "600 K": [null, null, null, null], "900 K": [null, null, null, null]}}, "fermi_level_below_the_valence_band_top_eV": {"300 K": [-0.12, -0.06, 0.01, 0.18], "600 K": [-0.28, -0.16, -0.04, 0.15], "900 K": [-0.47, -0.29, -0.11, 0.11]}, "conductivity_mass_in_electron_masses": {"300 K": [1.8, 1.8, 1.8, 3.3], "600 K": [2.2, 2.2, 2.3, 4.0], "900 K": [3.1, 3.1, 3.3, 5.3]}, "seebeck_mass_in_electron_masses": {"300 K": [1.8, 1.8, 1.6, 0.48], "600 K": [1.4, 1.4, 1.3, 0.71], "900 K": [1.2, 1.2, 1.2, 0.9]}, "highest_power_factor_over_relaxation_time_1e10_W_per_m_K2_s": {"300 K": 4.6, "600 K": 6.7, "900 K": 7.1}, "doping_at_that_power_factor_per_cm3": {"300 K": 1e+20, "600 K": 2e+20, "900 K": 2e+20}, "seebeck_coefficient_at_that_power_factor_microvolt_per_K": {"300 K": 177, "600 K": 186, "900 K": 192}, "gap_of_these_bands_eV": 5.42}, "structure": {"cell": {"a": 5.562, "c": 21.819}, "sites": [["Ca", "2c", "1/3", "2/3", 0.25], ["Al", "2a", 0, 0, 0], ["Al", "2b", 0, 0, 0.25], ["Al", "4f", "1/3", "2/3", 0.5283], ["Al", "4f", "1/3", "2/3", 0.6912], ["Al", "12k", 0.1683, 0.3366, 0.1095], ["O", "4e", 0, 0, 0.1501], ["O", "4f", "1/3", "2/3", 0.0546], ["O", "6h", 0.8184, 0.6368, 0.25], ["O", "12k", 0.155, 0.31, 0.5523], ["O", "12k", 0.4966, 0.9932, 0.1494]], "relaxed_in": "r²SCAN", "starting_structure": "a calculated one from the Materials Project"}, "ground_state": {"method": "r²SCAN", "program": "dft", "energy_above_hull_meV_per_atom": 3, "magnetic_order": "none"}, "notes_on_the_results": {"notes": ["The bands have a gap of 5.42 eV, against a gap of 5.42 eV without spin–orbit coupling.", "The sums count the calculated bands' states within 1.2 eV of the band edges, with BoltzTraP2's limit on the Fermi function's argument (fd._FD_XMAX) set to 60. For the second set, our script finds the mean squared velocity at each energy in bins of 0.005 meV, on up to eight randomly shifted k-meshes.", "BoltzTraP2 interpolated the bands from 117 k-points that symmetry leaves distinct, and misses further points near the edges by about 1 meV. The crystal's lattice planes lie up to 21.8 Å apart, so each k-point near a band edge was put on a line of 16 across the zone, at right angles to those planes. As a check, the sums were repeated with lines of half as many, and with a Fourier series that is smoother from one line to the next, each time with other random shifts. That changes the given tables of Seebeck coefficients and conductivities by 5% or less, with a coefficient's size taken as at least 86 μV/K and at most 500. Any that it changes by over 5%, or doesn't give, is null, as is an axis's coefficient wherever its conductivity is. So is any mass or power factor that rests on one, or itself changes by over 10%, or whose best doping isn't settled.", "The values without an axis are for grains of all orientations side by side. It can conduct under 5% as well along c as it does at best, so the coefficient there is of little use."]}, "run_times": {"this_property": ["r²SCAN+SOC single point with band energies, 4 runs (64 atoms, 32 k-points): from 57 s (bands at 16 k-points) to 7.1 min (bands at 93 k-points) on 16 vCPUs, summing to 11 min.", "BoltzTraP2, band interpolation and Boltzmann transport, 3 runs (64 atoms, 23 bands): from 33 s (65 irreducible k-points) to 65 s (117 irreducible k-points) on 4 vCPUs (Intel Xeon), summing to 2.5 min.", "Together these used 3.0 vCPU-hours."]}}